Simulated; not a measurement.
{"formula": "Ta2NbRu", "space_group": "Fm-3m", "property": "optical response and colour of a metal", "method": {"name": "r²SCAN", "program": "dft", "known_error": "In our tests on 21 metals, its reflectance near 633 nm missed the measured one by 4 percentage points in the median, but by 19 to 28 in copper, TiN and AuAl₂, and in an earlier test by 38 in VN."}, "notes": ["The spectrum is that of independent particles, without local fields or spin–orbit coupling. The free electrons' damping isn't calculated, but taken as 0.1 eV. The transitions between bands are smeared by 0.1 eV, and their lifetimes, which would smooth peaks and dips, are left out.", "A reflectance is a flat surface's at normal incidence, and the colour is that of its mirror reflection in daylight. They and ε are means over polarisations. The film is free-standing and has that mean ε, and the sunlight is AM1.5G. The sphere is far smaller than the wavelength, and a value for a range is a mean over photon energy.", "The lowest plasmon is taken as the first energy at which ε₁ rises through zero with an ε₂ under 2, or under 5 if that zero is sharp. The strongest peak of energy loss can lie far higher. Over 8 eV ε₁ often grazes zero, so the plasmon can be many eV wide, and another zero could have counted. Its energy hasn't been tested against measurement."], "values": {"unscreened_plasma_energy_of_free_electrons_eV": 5.77, "lowest_plasmon_eV": 11.26, "interband_onset_eV": null, "reflectance_percent": {"450 nm": 59, "550 nm": 58, "633 nm": 63, "650 nm": 64}, "permittivity_at_633_nm": {"ε1": -6.0, "ε2": 28}, "interband_ε2": {"0.5 eV": 62, "0.75 eV": 66, "1 eV": 61, "1.25 eV": 54, "1.5 eV": 41, "2 eV": 27, "3 eV": 21, "5 eV": 15}, "plasmonic_quality_−ε1/ε2_at_633_nm": 0.22, "colour_CIELAB": {"L*": 81, "a*": 3, "b*": 0, "C*": 3}, "sunlight_absorbed_by_an_opaque_piece_percent": 34, "daylight_through_a_10_nm_film_percent": 17, "absorption_of_a_small_sphere_in_water_um2_per_um3": {"400 to 700 nm": 11, "700 to 1350 nm": 3.1}, "mean_interband_ε2_from_800_to_2500_nm": 58}, "structure": {"cell": {"a": 6.424}, "sites": [["Ta", "8c", 0.25, 0.25, 0.25], ["Nb", "4a", 0, 0, 0], ["Ru", "4b", 0.5, 0.5, 0.5]], "relaxed_in": "r²SCAN", "starting_structure": "a calculated one from the Materials Project"}, "ground_state": {"method": "r²SCAN", "program": "dft", "energy_above_hull_meV_per_atom": 20, "magnetic_order": "none"}, "notes_on_the_results": {"notes": ["The mean ε₁ first rises through zero at 2.48 eV, but with an ε₂ of 24 that is too damped to count as a plasmon. The lowest zero that is sharp, or has little loss, is the plasmon at 11.26 eV.", "The mean ε₂ of the transitions between bands is already over 1 at 0.3 eV, the lowest energy that is looked at, so no onset is given. A clear window, in which it stays under 1 just above the plasmon, is looked for only where the plasmon lies under 5 eV.", "The absorption of a small sphere of it in water has no strong, clear peak between 0.5 and 5 eV, but rises to 36 μm² per μm³ by 5 eV. The sphere's plasmon needs ε₁ near −3.5 and a small ε₂.", "The remaining notes are on the crystal's structure and ground state.", "The crystal lies 20 meV per atom above another structure of this formula, one from OQMD in space group P4/mmm."]}, "run_times": {"this_property": ["r²SCAN single point with independent-particle optics (4 atoms, 1,024 k-points, 69 bands, k·p interpolation between the k-points): 44 s on 4 vCPUs (Intel Xeon)."]}}